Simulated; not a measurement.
{"formula": "Na4LiBiO5", "space_group": "C2/m", "property": "relaxed structure and formation energy", "method": {"name": "r²SCAN", "program": "dft", "known_error": "On oxides and halides in our tests, it missed measured formation enthalpies by 0.07 eV per atom and volumes by 1% on average. Its competing phases and elements may have used any of our builds. Put on one zero, their energies agreed within 0.13 meV per atom in nine of ten, but about one magnetic run in fifty ended in another state."}, "notes": ["A learned potential took the relaxation's first steps, and DFT finished it. No distortion of lower symmetry was looked for, except any that an order of spins or orbitals brings, so the crystal may be unstable against one.", "The values with spin–orbit coupling rest on a further run, with no atom moved. All the others leave it out. In our tests on four compounds of Pb, formation energies lay 0.12 eV per atom below measured enthalpies on average without the coupling, and 0.03 below with it.", "The hull is built from a list of measured and predicted phases of these elements, in the same method. Most of those were relaxed by a learned potential and then loosely by DFT, which in a few left the potential's cell as it was.", "Without spin–orbit coupling, which lowers free atoms of Tl, Pb, Bi and Po, the cohesive energy is too high.", "A label such as Na1 counts that element's sites, in the structure's order.", "The formation energy is relative to bcc Na, bcc Li, rhombohedral Bi and O₂ molecules.", "Our list of phases has no other structure of this formula, so none was compared.", "The gap in r²SCAN is typically 20 to 30% too narrow, by our tests."], "values": {"formation_energy_eV_per_atom": -1.56, "energy_above_hull_meV_per_atom": 20, "cohesive_energy_eV_per_atom": 3.59, "band_gap_eV": 1.62, "gap_is_direct": false, "least_direct_gap_eV": 1.69, "density_g_per_cm3": 4.53, "volume_Å3_per_atom": 12.93, "magnetic_order": "none", "formation_energy_with_spin_orbit_eV_per_atom": -1.519, "band_gap_with_spin_orbit_eV": 1.65, "least_direct_gap_with_spin_orbit_eV": 1.72, "dimensions_of_bonding": 3, "is_polar": false, "nearest_neighbours_Å": {"Li–O": 2.02, "Bi–O": 2.08, "Na–O": 2.29}, "neighbours": {"Na1": "5 O at 2.29 to 2.42 Å [distorted NaO₅ square pyramid]", "Na2": "5 O at 2.31 to 2.41 Å [distorted NaO₅ square pyramid]", "Li": "4 O (2 at 2.02 and 2 at 2.21 Å) [LiO₄ square, angles 85 to 95°]", "Bi": "6 O (2 at 2.08, 2 at 2.09 and 2 at 2.27 Å) [BiO₆ octahedron, angles 86 to 94°]", "O1": "2 Bi at 2.27 Å and 4 Na (2 at 2.38 and 2 at 2.42 Å)", "O2 and O3": "1 Li at 2.02 to 2.21 Å, 1 Bi at 2.08 to 2.09 Å and 4 Na at 2.29 to 2.41 Å"}, "shortest_distances_of_other_pairs_Å": {"Na–Na": 2.96, "Li–Bi": 3.08, "Na–Li": 3.12, "Na–Bi": 3.28}, "lowest_mixture_of_other_formulas": [{"formula": "Na5BiO5", "space_group": "C2/m", "share_of_atoms": 0.5, "formation_energy_eV_per_atom": -1.508, "structure_is_from": "the Materials Project"}, {"formula": "Na3BiO4", "space_group": "P2/c", "share_of_atoms": 0.364, "formation_energy_eV_per_atom": -1.527, "structure_is_from": "the Materials Project"}, {"formula": "Li2O", "space_group": "Fm-3m", "share_of_atoms": 0.136, "formation_energy_eV_per_atom": -1.982, "structure_is_from": "the Materials Project"}], "energy_above_that_mixture_meV_per_atom": 20}, "structure": {"cell": {"a": 10.717, "b": 4.535, "c": 6.168, "beta": 108.4}, "sites": [["Na", "4i", 0.3063, 0, 0.1664], ["Na", "4i", 0.3224, 0, 0.6537], ["Li", "2a", 0, 0, 0], ["Bi", "2c", 0, 0, 0.5], ["O", "2d", 0, 0.5, 0.5], ["O", "4i", 0.1333, 0, 0.3148], ["O", "4i", 0.1464, 0, 0.8166]], "relaxed_in": "r²SCAN", "before_relaxation": {"source": "a calculated one, made by putting other elements into a structure from the Materials Project or the Crystallography Open Database and relaxing it with the learned potential PET-OMat", "space_group": "C2/m", "cell": {"a": 10.887, "b": 4.617, "c": 6.288, "beta": 108.7}, "sites": [["Na", "4i", 0.3076, 0, 0.1675], ["Na", "4i", 0.3232, 0, 0.6523], ["Li", "2a", 0, 0, 0], ["Bi", "2c", 0, 0, 0.5], ["O", "2d", 0, 0.5, 0.5], ["O", "4i", 0.1322, 0, 0.3122], ["O", "4i", 0.1483, 0, 0.8169]]}}, "notes_on_the_results": {"notes": ["Through its 5 O, Na1 shares edges with 5 Na, 1 Li and 2 Bi, and corners with 5 Na (Na–O–Na 87 to 180°), 2 Li and 2 Bi. Through its 5 O, Na2 shares edges with 5 Na and 3 Bi, and corners with 5 Na (Na–O–Na 87 to 180°) and 4 Li. Through its 4 O, Li shares edges with 2 Na and 2 Bi, and corners with 12 Na. Through its 6 O, Bi shares edges with 10 Na and 2 Li, and corners with 4 Na and 2 Bi (Bi–O–Bi 180°).", "No moments survive from a start with parallel spins.", "The band gap is indirect, from the zone-boundary point k = (1, 0, 0) to Γ. The least direct gap lies at Γ. Here k is in the reciprocal axes of the conventional cell."]}, "run_times": {"relaxation_and_ground_state": ["The learned potential PET-MAD, first guess at the structure, which DFT may not use (11 atoms): 13 s on 4 vCPUs (Intel Xeon).", "r²SCAN single point, 3 runs (11 atoms): from 5 s (48 k-points) to 16 s (60 k-points, spin-polarised) on 4 vCPUs (Intel Xeon), summing to 35 s.", "r²SCAN relaxation (11 atoms, 60 k-points, 5 steps): 8 s on 4 vCPUs (Intel Xeon).", "r²SCAN single point with band energies (11 atoms, 60 k-points, bands at 137 k-points): 5 s on 16 vCPUs (Intel Xeon).", "r²SCAN single point with band energies (11 atoms, 60 k-points, bands at 10 k-points): 8 s on 4 vCPUs (Intel Xeon).", "r²SCAN+SOC single point with band energies (11 atoms, 48 k-points, bands at 12 k-points): 5 s on 16 vCPUs (Intel Xeon).", "Together these used 6.9 vCPU-minutes."]}}